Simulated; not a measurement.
{"formula": "ZrCoGe", "space_group": "Pnma", "property": "phonon-limited electrical resistivity", "method": {"name": "An attempt at harmonic phonons and their coupling to the electrons by linear response in r²SCAN, without spin–orbit coupling, and then at the Boltzmann equation, whose result our own script scales to the converged plasma energy", "program": "dft", "known_error": "In our tests it gave 0.35 to 1.6 times the measured resistivities of 37 compounds, and typically 0.85 times."}, "notes": ["The remaining notes are on the crystal's structure and ground state.", "r²SCAN can give a metal moments that are too large, or that the real one lacks, and can choose the wrong order."], "caution": "Some of these results are doubtful; see the notes after them.", "values": {"resistivity_300K_microohm_cm": null}, "structure": {"cell": {"a": 6.542, "b": 4.03, "c": 7.104}, "sites": [["Zr", "4c", 0.0017, 0.25, 0.2061], ["Co", "4c", 0.3511, 0.25, 0.9308], ["Ge", "4c", 0.2229, 0.25, 0.6004]], "relaxed_in": "r²SCAN", "starting_structure": "a calculated one from the Materials Project"}, "ground_state": {"method": "r²SCAN", "program": "dft", "energy_above_hull_meV_per_atom": 0, "magnetic_order": "antiferromagnetic"}, "notes_on_the_results": {"notes": ["No value is given. The ground state has moments, which a run in PBEsol didn't keep, and this calculation is of the crystal without them.", "The run's numbers follow all the same. They may be far off.", "The DFT code relaxed the crystal again in r²SCAN, where its volume is 1.7% smaller and its cell's proportions change by 4%. Linear response gave its harmonic phonons and their coupling to the electrons, on a mesh that stands for a supercell 12 Å wide. The electrons' smearing of 0.4 eV, with which the phonons were calculated, can hide a weak charge-density wave. For the sums over the Fermi surface, the phonons and their coupling were interpolated onto a much denser mesh.", "By the Boltzmann equation, phonons give a perfect crystal 69.8 μΩ cm at 300 K, as the inverse of its mean conductivity. It is 72.8 along a, 71.9 along b and 65.3 along c.", "Carriers, in r²SCAN: a plasma energy of 2.58 eV, 0.65 states per eV per atom at the Fermi level, and a root mean square speed of 0.24 × 10⁶ m/s. The plasma energy is a root mean square over directions. It is 2.47 along a, 2.65 along b and 2.60 along c.", "Scattering: λ = 0.39, and λ_tr = 0.40 with each collision counted by how much it turns the current. Half of λ_tr comes from phonons under 20.5 meV. The lifetime, by Drude's formula, is 10.6 fs.", "In μΩ cm, the resistivity is 1207 λ_tr over the square of the plasma energy in eV, times 0.94 for how fully 300 K excites the phonons, and times 1.01 for the rest: the current favours the states that scatter least, and the bands change within kT of the Fermi level. With only the temperature and the phonons' excitation changed, as in Ziman's formula, it rises by 0.371% per K at 300 K, and falls to 9.40 μΩ cm at 77 K, where that formula errs high. Half of the resistivity at 77 K comes from phonons under 17.5 meV.", "The mean free path, weighted by the current, is 2.84 nm. That is so short that a real crystal's resistivity would begin to saturate, below this value. A square wire 8 nm wide along c, the best of three directions at right angles, would have 87.1 μΩ cm, if its walls scatter every electron diffusely. Wires in other directions may differ: in our two tests on cubic metals, they gave up to 7% more in NiAl, and about twice as much in ReO₃.", "By Drude's formula, the resistivity is scaled from the plasma energy on the Fermi surface's mesh to the converged one. The mean free path isn't scaled, and its change with the mesh isn't given. With an eighth of the points on the mesh for the Fermi surface, the resistivity comes out within 1%, and the wire's differs by under 1%. The full mesh's density of states is within 3% of the converged one. The phonons' own mesh wasn't refined. At q = (0, 0, 0.5), q = (0, 0.5, 0), q = (0, 0.5, 0.5), q = (0.5, 0, 0.5), q = (0.5, 0.5, 0) and q = (0.5, 0.5, 0.5) in the reciprocal axes of the cell that is given, where a distortion would double the primitive cell, the phonons are merely interpolated, so an instability there could be missed.", "The remaining notes are on the crystal's structure and ground state.", "Learned potentials relaxed some other structures of this formula and put them higher, and DFT didn't calculate them, so one may still be lower."]}, "run_times": {"this_property": ["r²SCAN single point, 2 runs (12 atoms): 7 s (54 k-points) and 30 s (450 k-points) on 4 vCPUs (AMD EPYC).", "r²SCAN relaxation (12 atoms, 224 k-points, 6 steps): 14 s on 16 vCPUs (AMD EPYC).", "r²SCAN DFPT electron–phonon coupling with its ground state, Boltzmann resistivity and Eliashberg equations (12 atoms, 324 k-points, 12-point q-mesh, 6,144-point fine k- and q-mesh): 35 min on 60 vCPUs (Intel Xeon).", "Together these used 35 vCPU-hours."]}}